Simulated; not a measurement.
{"material": "amorphous Al₇₀Nb₂₄La₆ oxide", "nominal_atomic_percent": {"Al": 25.55, "La": 2.19, "Nb": 8.76, "O": 63.5}, "how_its_cells_were_made": "The learned potential PET-MAD-S 1.6 cooled 6 melts of about 100 atoms (starting temperature 3500 to 4000 K) at 77 to 88 K/ps, with its pressure corrected to DFT's, to 45% of their starting temperature, and then to 300 K in a few ps. VASP, in r²SCAN+rVV10 without spin, then relaxed each glass's atoms and volume at 0 K. Springs kept the hot anions from pairing. So fast a quench leaves more disorder than a real glass has, and the composition may really crystallise or unmix.", "cell": "Number 4 of 6. One cell's values scatter about the glass's.", "atoms_in_the_cell": {"Al": 25, "La": 3, "Nb": 8, "O": 62}, "structure": {"method": "A learned potential's quench, last relaxed in r²SCAN+rVV10 by our DFT code.", "cubic_cell_side_angstrom": 10.49, "positions_angstrom": {"Al": [[0.65, 7.0, 8.35], [6.91, 0.86, 8.5], [3.36, 8.41, 7.8], [2.6, 0.2, 10.2], [4.25, 8.19, 0.14], [1.66, 4.93, 0.27], [6.83, 5.16, 2.15], [2.34, 1.9, 5.58], [0.07, 0.52, 1.55], [9.27, 4.44, 7.57], [6.98, 5.16, 9.34], [5.89, 0.15, 3.03], [9.68, 3.97, 0.14], [4.12, 9.65, 4.83], [6.78, 7.97, 4.12], [1.76, 4.51, 3.76], [3.84, 5.4, 1.72], [9.36, 1.56, 6.95], [1.46, 2.77, 8.53], [3.59, 0.73, 7.65], [4.65, 4.05, 4.28], [4.02, 6.74, 5.14], [5.69, 1.66, 6.09], [7.76, 1.75, 0.95], [0.95, 9.87, 6.89]], "La": [[9.51, 2.82, 3.77], [4.88, 2.78, 0.09], [8.06, 7.65, 7.38]], "Nb": [[7.2, 4.87, 5.43], [3.61, 5.46, 8.43], [9.34, 9.73, 4.39], [2.67, 1.28, 2.8], [9.98, 6.47, 2.43], [9.53, 9.79, 9.63], [7.25, 7.9, 1.01], [2.5, 8.5, 2.46]], "O": [[4.14, 9.99, 2.94], [7.62, 1.61, 7.09], [0.8, 10.48, 10.38], [9.11, 0.76, 0.39], [7.16, 6.93, 9.76], [8.78, 3.81, 5.93], [7.89, 9.17, 5.41], [0.1, 5.17, 3.65], [5.56, 0.42, 4.79], [3.52, 4.84, 0.0], [2.24, 4.71, 2.04], [3.17, 5.24, 4.44], [8.64, 4.33, 9.27], [9.87, 8.03, 9.03], [7.68, 4.5, 3.58], [5.29, 4.67, 8.62], [7.44, 5.38, 7.43], [3.9, 2.08, 6.33], [0.28, 9.19, 5.43], [6.4, 1.48, 2.01], [10.33, 2.87, 7.71], [8.89, 8.73, 0.78], [0.02, 5.4, 0.79], [8.83, 3.1, 1.39], [1.72, 1.0, 7.0], [1.13, 7.35, 1.98], [5.36, 5.49, 5.24], [5.37, 0.91, 7.78], [2.83, 1.75, 9.12], [7.03, 9.3, 2.92], [2.53, 4.08, 7.85], [7.76, 9.84, 8.88], [9.43, 7.99, 3.4], [1.55, 8.4, 7.7], [5.22, 8.13, 4.94], [1.77, 6.12, 9.35], [5.8, 8.92, 0.44], [1.32, 9.99, 2.48], [3.68, 2.67, 3.51], [8.34, 6.12, 1.55], [10.01, 0.04, 7.82], [6.42, 6.93, 2.57], [7.63, 6.7, 5.13], [6.47, 4.57, 0.49], [3.45, 9.88, 8.89], [3.39, 1.18, 1.04], [5.11, 4.59, 2.6], [2.59, 0.47, 4.55], [3.86, 7.13, 1.57], [9.61, 1.05, 5.31], [1.35, 3.07, 4.71], [0.98, 1.96, 2.2], [4.14, 7.37, 9.11], [6.01, 3.17, 5.2], [9.34, 0.46, 2.88], [6.89, 1.87, 9.91], [10.07, 6.02, 7.39], [0.85, 3.46, 10.07], [2.91, 8.0, 4.25], [2.92, 9.17, 0.66], [3.52, 6.74, 6.88], [3.65, 9.64, 6.53]]}}, "density": {"method": "The volume that VASP's r²SCAN+rVV10 gave after the learned potential's quench.", "known_error": "It was 4% from the measured density (root mean square) in 45 oxide glasses and dense films.", "g_per_cm3": 4.07}, "thermal_conductivity": {"method": "Calculated by the harmonic theory of Allen and Feldman, in r²SCAN+rVV10 without spin, by our plane-wave PAW DFT code. That relaxed the cell's atoms again at its volume, to 0.003 eV/Å, and found its force constants by perturbation theory, at 500 eV and Γ. They were interpolated to 4×4×4 wavevectors, with the long-ranged forces of the Born charges. A mode's diffusivity sums its couplings to the others by the heat flux, and we gave that sum's delta function a Gaussian's standard deviation of 1.4 meV, which is four spacings of the lower half of the modes. The modes have Bose–Einstein statistics, and the structure is frozen at every temperature. Anharmonicity, the long free paths of sound waves, any electrons' heat and a film's interfaces are left out.", "known_error": "It usually reads low, and it failed its check on films. For about 55 bulk oxide glasses at room temperature, it gave a median 0.8 of the measured value, and 0.65 to 1.1 for eight in ten. About a quarter of those were measured as diffusivities, which we multiplied by our own heat capacities. For 19 oxide and nitride films the median was 0.8 too, but that range was 0.5 to 1.6, and it predicted the changes between one laboratory's films no better than assuming none. In–Zn and In–Ga–Zn oxides read 0.45 to 0.75, and no oxide of Hf or Zr could be checked. Other temperatures are nearly unchecked, and the cold values can be much lower still, as Si₃N₄'s was at 100 K.", "at_300_k_w_per_m_k": 1.12, "along_x_y_and_z_at_300_k_w_per_m_k": [1.16, 1.06, 1.13], "by_temperature_w_per_m_k": {"100 K": 0.466, "150 K": 0.704, "200 K": 0.885, "250 K": 1.02, "300 K": 1.12, "400 K": 1.24, "500 K": 1.32, "600 K": 1.36}}, "dielectric_response": {"method": "Perturbation theory in r²SCAN+rVV10 by our DFT code, on a shifted 2×2×2 mesh, with the ions' part from the harmonic modes at Γ. One soft mode can dominate that part in a cell.", "known_error": "These weren't themselves checked against measurements. In 356 oxide cells both constants were a median 2% above those of a method in VASP, whose static constant erred by about 25% against measured oxides. That one was 1.6 to 1.8 times too high for five of nine films with much La or Zr, and only 0.4 to 0.6 of the four highest measured constants, those of Nb₂O₅, SrTa₂O₆, LaLuO₃ and a bismuth borate.", "electronic_dielectric_constant": 3.53, "static_dielectric_constant": 14.6, "mean_born_charges_e": {"Al": 2.98, "La": 4.15, "Nb": 5.4, "O": -2.1}}, "run_times": ["r²SCAN+rVV10 relaxation, perturbation theory with a field and Allen–Feldman sums in our DFT code (98 atoms): 314 s on 16 vCPUs (AMD EPYC)."]}